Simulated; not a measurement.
{"formula": "SrCeInCl6", "space_group": "P-31c", "property": "refractive index and optical absorption", "method": {"name": "r²SCAN+U by independent particles, moved to HSE06's gap, without excitons, local fields, phonons or spin–orbit coupling", "program": "dft", "known_error": "We have no test on magnets, and in our tests on 54 other crystals with direct gaps over 1.2 eV, it missed the refractive index measured below the gap by 3% on average."}, "notes": ["Spin–orbit coupling, which is left out, splits a partly filled f shell, and may change the gap and this spectrum markedly.", "The onsets share the error of HSE06's gap. We have no test on such magnets, and in our tests on 44 magnetic insulators of 3d metals HSE06 missed the measured gap by 0.7 eV on average.", "The remaining notes are on the crystal's structure and ground state.", "In our tests on UO₂, CeO₂ and CeF₃, the gap in r²SCAN+U was about 1 to 3 eV too narrow (against the measured gaps in Chen and Kaltsoyannis, J. Phys. Chem. C 126, 11426, 2022; Lukens et al., Chemical Science, 2023; and Itoh et al., Journal of Luminescence, 2009).", "r²SCAN+U can choose the wrong magnetic order, or give one to a crystal that really has none."], "caution": "Some of these results are doubtful; see the notes after them.", "structure": {"cell": {"a": 7.497, "c": 12.889}, "sites": [["Sr", "2c", "1/3", "2/3", 0.25], ["Ce", "2d", "2/3", "1/3", 0.25], ["In", "2b", 0, 0, 0], ["Cl", "12i", 0.0125, 0.3703, 0.6316]], "relaxed_in": "r²SCAN+U (U = 1 eV on Ce)", "starting_structure": "a calculated one from the Alexandria database"}, "values": {"refractive_index_at_long_wavelengths": 1.65, "electronic_permittivity": 2.72, "refractive_index_at_589_nm": 1.67, "refractive_index_at_589_nm_by_polarisation": {"across c": 1.68, "along c": 1.65}, "birefringence_at_long_wavelengths": 0.024, "birefringence_at_589_nm": 0.025, "abbe_number": 42, "onset_of_direct_absorption_at_1_per_μm_eV": 5.38, "onset_above_band_gap_eV": 0.93, "onset_of_direct_absorption_at_10_per_μm_eV": 6.71, "direct_absorption_at_589_nm_per_μm": 0, "efficiency_of_an_ideal_solar_cell_0.5_μm_thick_by_direct_absorption_percent": 0.0}, "ground_state": {"method": "r²SCAN+U", "program": "dft", "energy_above_hull_meV_per_atom": 61, "magnetic_order": "ferromagnetic", "kind_of_order_is_decided_in_this_method": false}, "notes_on_the_results": {"notes": ["Every transition is moved up by 2.34 eV, which makes the least direct gap 4.50 eV, as in HSE06. The band gap in HSE06 is 4.45 eV, and without phonons nothing is absorbed between the two.", "The transition across r²SCAN+U's least direct gap, at M, is forbidden or nearly so: its Kane energy 2|p|²/m is under 0.01 eV. The first transition at that point whose mean Kane energy is 1 eV or more lies 2.26 eV higher.", "Direct absorption that is under 1 per μm, but can still matter in a thick piece, begins at the least direct gap of 4.50 eV.", "The polarisations' onsets lie close together: their spread, from where one reaches 1 per μm to where all do, is 0.01 eV.", "Up to 12 eV, the mean ε₂, smoothed by 0.1 eV, has 6 peaks, of which the lowest in energy and the most prominent are 0.41 at 6.2 eV, 3.1 at 7.0 eV, 2.6 at 7.8 eV and 4.2 at 9.1 eV.", "The shift exceeds the gap that it corrects, so the strength of the absorption near the edge is uncertain. Where that absorption is strong, the index is uncertain too, even at long wavelengths. In a magnet one shift for all transitions is crude, and those within an ion's own shell, which colour many such crystals, are missing. r²SCAN+U misplaces the f levels of Ce, so the transitions from or to them are unreliable.", "The remaining notes are on the crystal's structure and ground state.", "The magnetic order is undecided, since the lowest states are too close to rank with confidence. The spins lie 7.5 Å or more apart and hardly couple, so they would be paramagnetic at all but the lowest temperatures."]}, "run_times": {"this_property": ["HSE06 single point with band energies (18 atoms, 18 k-points, bands at 2 k-points, spin-polarised): 5.9 min on 16 vCPUs (Intel Xeon).", "r²SCAN+U single point with independent-particle optics, 2 runs (18 atoms, 75 k-points, spin-polarised): 48 s (1 k-point for the optics, 71 empty bands) and 14 min (141 empty bands, k·p interpolation between the k-points) on 16 vCPUs (Intel Xeon).", "Together these used 5.6 vCPU-hours."]}}